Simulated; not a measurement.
{"material": "amorphous Lu₀.₈Hf₀.₂O₁.₆ on GaN", "family": "amorphous insulators on GaN and silicon carbide", "design": {"channel": "GaN", "host": "Lu", "guest": "Hf", "share": 0.2, "nitrogen": 0}, "what": "band alignment of amorphous Lu₀.₈Hf₀.₂O₁.₆ on GaN(0001)", "method": "The line-up is the mean of 10 stacks in r²SCAN, and the insulator's edges are the median of 6 vibrating cells in dielectric-dependent PBE0. All were quenched with the learned potential PET-MAD. The channel's edges are HSE06's, with spin–orbit coupling. The code is our DFT code, but for the channel's lattice and spin–orbit shift and the permittivity, which are VASP's. The interfaces are abrupt, with no interlayer. A stack has a gap if r²SCAN gives it over 0.3 eV at its one k-point. The others are averaged in, and the barriers are unsound if they are the majority. The optical permittivity is from r²SCAN in VASP.", "check_against_measurements": {"summary": "Barriers for holes were compared with 18 photoemission values from three groups, mostly of simple oxides on GaN. A change of insulator within one group's values was 0.63 eV off, against 1.03 eV for predicting no change, but among the metal oxides alone it was hardly better than predicting no change. Barriers for electrons failed the same check (1.6 eV off, no better than no change), and oxynitrides, the interface's own dipole and the other properties are unchecked.", "properties": {"barrier for holes": {"bar": "missed, with an error in a change of 0.63 eV, where 0.5 was allowed and predicting no change gives 1.03", "least_change_taken_as_resolved": "0.65 eV"}}, "failed": {"barrier for electrons": "an error in a change of 1.63 eV, against a bar of 0.50 and 1.60 for predicting no change"}}, "caveats": ["The hybrid's gaps of these glasses can miss those of real films by about 2 eV either way. Silica's is 9.9 eV against a measured 8.9 (Afanas'ev and Stesmans, 2000), and MgO's barriers on GaN are 2.3 eV for holes and 0.1 for electrons, against a measured 1.2 and 2.8 (Supardan and colleagues, 2019)."], "caution": "Some of these results are doubtful; see the notes after them.", "percent_of_stacks_with_a_gap": 100.0, "channel_gap_ev": 3.154, "values": {"electron_barrier_ev": 1.299, "hole_barrier_ev": 1.361, "insulator_gap_ev": 5.814, "density_g_cm3": 9.292, "optical_permittivity": 3.752}, "standard_errors_of_sampling": {"electron_barrier_ev": 0.152, "hole_barrier_ev": 0.145, "insulator_gap_ev": 0.093, "density_g_cm3": 0.114, "optical_permittivity": 0.042}, "definitions": "The barrier for holes is the channel's valence edge less the insulator's, and that for electrons is the insulator's conduction edge less the channel's. By our own rule, the glass's valence edge passes over one filled level for every 20 anions, which in oxides usually puts it 0.2 to 0.7 eV under the highest, and with nitrogen can put it further. Its conduction edge passes over up to as many empty levels that are spread over fewer than ten atoms.", "notes_on_the_results": {"known_limit": "Against 12 measured cases on GaN and SiC, ten of this method's conduction edges were within about 0.8 eV, as often high as low. MgO's was about 3 eV too low, and that of an oxide of Al and Ti 1.5 eV too high. So a change in the barrier for electrons between insulators was no better than predicting none. "}, "run_times": ["r²SCAN and HSE06 on the channel's crystal in our DFT code (4 atoms): 11 s on 16 vCPUs (Intel Xeon).", "melt, quench and vibrations of the glass with PET-MAD, 6 runs (104 atoms): 2,492 to 2,646 s each on 4 vCPUs (AMD EPYC).", "r²SCAN relaxation of the glass in our DFT code, 6 runs (104 atoms): 141 to 782 s each on 16 vCPUs (AMD EPYC, Intel Xeon).", "levels of the glass in our DFT code, once with HSE06 and twice with dielectric-dependent PBE0, 6 runs (104 atoms): 577 to 1,160 s each on 16 vCPUs (AMD EPYC, Intel Xeon).", "melt and quench of the insulator on the channel with PET-MAD, 10 runs (281 atoms): 1,081 to 1,818 s each on 16 vCPUs (AMD EPYC).", "r²SCAN relaxation of the stack in our DFT code, 10 runs (371 atoms): 365 to 853 s each on 16 vCPUs (AMD EPYC, Intel Xeon)."]}